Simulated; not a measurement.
{"formula": "NaSbS2", "space_group": "C2/c", "property": "an insulator's optical gap, which is its quasiparticle gap less the exciton's binding", "method": {"name": "G₀W₀ with the Wannier–Mott model, starting from the crystal as relaxed in r²SCAN", "program": "dft", "as_run": ["Optical gap by G₀W₀, with the Wannier–Mott model in place of the Bethe–Salpeter equation, in the DFT code, from r²SCAN's states on its structure from r²SCAN. Spin–orbit coupling, phonons and the ions' screening are left out."], "by_quantity": ["optical gap: G₀W₀ and the Wannier–Mott model, for the lowest exciton, which may be dark or indirect; with the binding by the Wannier–Mott model"], "in_general": "The lowest singlet exciton's binding energy is taken off G₀W₀'s gap from r²SCAN, which copper can make 1 eV too low. Spin–orbit coupling, phonons and the ions' screening are left out. The result missed 45 measured optical gaps above 3 eV by 0.4 eV on average, against HSE06's 0.8. It was 0.3 eV too high in d⁰ and f⁰ oxides under 5 eV, probably partly because our basis is incomplete, and averaged 0.3 too low above 5 eV. The DFT code calculates the quasiparticle levels and solves the equation. Our own scripts extrapolate both in k-points and basis, subtract the binding from the gap, and use the Wannier–Mott formula for an exciton that is too wide.", "caveats": ["No parameter was fitted to measurement, but r²SCAN is G₀W₀'s usual start here because it came nearest to measured gaps in tests, which may have included this crystal.", "It was published in P-1, but has C2/c within 0.1 Å."]}, "notes": ["Optical gap by G₀W₀, with the Wannier–Mott model in place of the Bethe–Salpeter equation, in the DFT code, from r²SCAN's states on its structure from r²SCAN. Spin–orbit coupling, phonons and the ions' screening are left out."], "values": {"optical_gap_by_G₀W₀_and_the_Wannier–Mott_model_in_eV": "1.93 (with the binding by the Wannier–Mott model)", "energy_of_the_lowest_direct_exciton_by_G₀W₀_and_the_Wannier–Mott_model_in_eV": 1.93, "excess_of_the_least_direct_gap_over_the_band_gap_by_G₀W₀_before_the_exciton_in_eV": 0, "binding_energy_of_the_exciton_that_the_optical_gap_counts_in_eV": "0.06 (by the Wannier–Mott model)", "band_gap_by_G₀W₀_before_the_exciton_in_eV": 1.99, "is_found_to_have_a_dark_or_weak_lowest_exciton_with_no_bright_line_within_0.4_eV_(counted_as_no_if_its_brightness_isn't_calculated)": false}, "structure": {"cell": {"a": 8.285, "b": 8.328, "c": 6.863, "beta": 124.58}, "sites": [["Na", "4e", 0, 0.1343, 0.25], ["Sb", "4e", 0, 0.6015, 0.25], ["S", "8f", 0.2213, 0.4114, 0.2407]], "relaxed_in": "r²SCAN", "starting_structure": "a measured one from the Crystallography Open Database"}, "notes_on_the_results": {"notes": ["Band gap by G₀W₀: 1.99 eV, direct, at the zone-boundary point k = (0, 1, 0). Other k-points, in another valley or along a flat band, lie so near an edge in energy that whether the gap is direct is too close to tell. Taken at face value, the conduction band is 0.01 eV higher at a point near k = (0.95, 0, −0.54) than at the zone-boundary point k = (0, 1, 0). In r²SCAN the conduction-band bottom is at a point near k = (0.95, 0, −0.56), where G₀W₀'s band is too near its own bottom to tell which is lower. Here k is in the reciprocal axes of the conventional cell.", "The bands' curvature at r²SCAN's least direct gap suggests an exciton with a radius of 18 Å, too wide for the equation's k-meshes, so the equation wasn't tried. The Wannier–Mott model stands in, with r²SCAN's masses and an electronic permittivity of 6.85 by perturbation theory. It gives a binding energy of 0.06 eV. The exciton's brightness isn't calculated.", "Optical gap: 1.93 eV, with a numerical error of about 0.06 eV.", "Spin–orbit coupling narrows r²SCAN's gap by 0.05 eV, which isn't included."], "on_the_method": {"caveats": ["The bands' curvature at r²SCAN's least direct gap suggests an exciton with a radius of 18 Å, too wide for the equation's k-meshes, so the equation wasn't tried. The Wannier–Mott model stands in, with r²SCAN's masses and an electronic permittivity of 6.85 by perturbation theory. It gives a binding energy of 0.06 eV."], "uncertainty_of_the_calculation": {"optical gap": "0.06 eV"}}}, "run_times": {"this_calculation": ["G₀W₀@r²SCAN quasiparticle energies with their ground state, 3 runs (8 atoms): from 20 s (36 k-points, 479 bands, 100 eV screening cutoff) to 36 s (72 k-points, 479 bands, 100 eV screening cutoff) on 16 vCPUs (AMD EPYC), summing to 83 s.", "G₀W₀@r²SCAN quasiparticle energies with their ground state, 3 runs (8 atoms, 4 k-points): from 13 s (479 bands, 100 eV screening cutoff) to 25 s (980 bands, 165 eV screening cutoff) on 4 vCPUs (AMD EPYC), summing to 55 s.", "r²SCAN single point with band energies, 2 runs (8 atoms, 4×4×4 k-mesh): 10 s (bands at 1 k-point) and 19 s (bands at 49 k-points) on 4 vCPUs (Intel Xeon).", "r²SCAN single point with band energies, 2 runs (8 atoms, 240 k-points): 14 s (bands at 1 k-point) and 15 s (bands at 53 k-points) on 16 vCPUs (Intel Xeon).", "r²SCAN DFPT permittivity and Born charges with their ground state (8 atoms, 294 k-points, 384-point k-mesh for the field's response in a reduced basis, 1,440-point k-mesh for the sum of the electric susceptibility): 2.5 min on 16 vCPUs (AMD EPYC).", "r²SCAN+SOC single point with band energies (8 atoms, 4×4×4 k-mesh, with a search for the band edges over many further k-points): 23 s on 16 vCPUs (AMD EPYC).", "Together these used 81 vCPU-minutes."]}}